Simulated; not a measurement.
{"formula": "EuCd2P2", "space_group": "P-3m1", "property": "electric field gradients and quadrupole couplings", "method": {"name": "r²SCAN", "program": "dft", "known_error": "In our tests on 74 crystals, none a known magnet or with a U, 83 quadrupole couplings lay typically 10% from the measured ones, but small ones can be far off, and in four salts with nearly degenerate d orbitals Fe's Mössbauer splittings were mostly 1.6 to 3 times too large."}, "notes": ["The gradients are for atoms at rest. Vzz is the tensor's principal value of largest size. A coupling is the size of eQVzz/h, for the isotope's tabulated quadrupole moment Q (Stone, IAEA, INDC(NDS)-0833, 2021).", "Spin–orbit coupling is left out, which can move the gradients at and beside Eu. In our tests it moved some heavy elements' by next to nothing, and Bi's in Bi₂Se₃ by over half.", "We haven't compared a gradient at Eu with measurement, so the known error doesn't cover it.", "The gradients are those of the magnetic state, whose order, uneven filling of the orbitals or slight distortion can give a site a gradient or an asymmetry that the structure's symmetry forbids. Where it makes a site's atoms differ, the largest is given. An NQR line leaves out the hyperfine field of that order, which would split it.", "The remaining notes are on the crystal's structure and ground state.", "r²SCAN can make the volume of a compound of divalent Eu 5% too small.", "r²SCAN can choose the wrong magnetic order in a metal."], "caution": "Some of these results are doubtful; see the notes after them.", "values": {"sites": {"Eu": {"Vzz_1e21_V_per_m2": 1.71, "asymmetry": 0.0, "Vzz_axis": "along c", "isotope": "151Eu", "quadrupole_coupling_size_MHz": 37.4, "highest_NQR_line_MHz": 11.2}, "Cd": {"Vzz_1e21_V_per_m2": 3.18, "asymmetry": 0.0}, "P": {"Vzz_1e21_V_per_m2": -0.45, "asymmetry": 0.0}}}, "structure": {"cell": {"a": 4.335, "c": 7.112}, "sites": [["Eu", "1a", 0, 0, 0], ["Cd", "2d", "1/3", "2/3", 0.3618], ["P", "2d", "1/3", "2/3", 0.7532]], "relaxed_in": "r²SCAN", "starting_structure": "a calculated one from the Materials Project"}, "ground_state": {"method": "r²SCAN", "program": "dft", "energy_above_hull_meV_per_atom": 0, "magnetic_order": "ferromagnetic", "kind_of_order_is_decided_in_this_method": false}, "notes_on_the_results": {"notes": ["At Cd and P, a coarser mesh of k-points may change the gradient by up to a quarter, or by 0.04 × 10²¹ V/m² where it is small.", "The remaining notes are on the crystal's structure and ground state.", "The magnetic order is undecided, since the lowest states are too close to rank with confidence.", "r²SCAN puts europium's filled 4f states too high, which often closes a gap, and then makes its magnetic order unreliable. In that functional the crystal's electrons nearly fill whole bands, so the real one may well be a semiconductor."]}, "run_times": {"this_property": ["r²SCAN single point with electric field gradients, 2 runs (5 atoms, spin-polarised): 26 s (1,944 k-points) and 49 s (3,600 k-points) on 16 vCPUs (AMD EPYC)."]}}